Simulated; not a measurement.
{"formula": "WC", "space_group": "P-6m2", "property": "relaxed structure and ground state", "method": {"name": "OFR2", "program": "VASP 6.6.1", "in_general": "The crystal is relaxed with density functional theory in VASP, a plane-wave PAW code, using OFR2, a meta-GGA functional that takes the density's Laplacian in place of the orbitals' kinetic energy, with spin. DFT starts from a learned potential's guess (PET-MAD or PET-OMat) where that lies near the starting structure, and from the starting structure too where the guess goes far. A few collinear magnetic orders are tried wherever a moment survives, and the relaxation keeps the starting symmetry unless such an order lowers it. All this is at 0 K, for perfectly ordered crystals, without zero-point energy, spin–orbit coupling, a Hubbard U or long-range dispersion forces. VASP gives the energies, forces and stresses, and our own optimiser moves the atoms and the cell, with the stress corrected for the finite cutoff. In our tests 14 of 17 magnets with up to four atoms gave a result, for 4 to 38 core-hours each, and most larger ones hadn't after three hours on 16 CPUs. Its stress missed its energy's slope by enough to move the volumes of elemental H, Mn and Fe by 4 to 5%, and its forces on Zr were noisy by up to 0.08 eV/Å. Two elements that it doesn't take here converged in it to energies that seem too low by over 0.1 eV per atom, and a compound could do the same.", "caveats": ["In our tests this functional took one or more elements, which it isn't run on, to energies that seem too low by over 0.1 eV per atom. A compound could do the same."]}, "structure": {"cell": {"a": 2.909, "c": 2.838}, "sites": [["W", "1a", 0, 0, 0], ["C", "1d", "1/3", "2/3", 0.5]], "relaxed_in": "OFR2", "starting_structure": "a measured one from the Crystallography Open Database", "before_relaxation": {"space_group": "P-6m2", "cell": {"a": 2.906, "c": 2.838}, "sites": [["W", "1a", 0, 0, 0], ["C", "1d", "1/3", "2/3", 0.5]]}}, "values": {"volume_Å3_per_atom": 10.4, "density_g_per_cm3": 15.63, "formation_energy_eV_per_atom": -0.23, "band_gap_eV": 0.0, "magnetic_order": "none"}, "measured": ["Measured at 300 K: a = 2.906 Å and c = 2.838 Å (Litasov et al., Journal of Applied Physics, 2010; COD 1501516). The relaxed volume is 0.2% larger."], "notes_on_the_results": {"notes": ["Relaxed WC: space group P-6m2, 2 atoms in the primitive cell, 10.40 Å³ per atom, 15.63 g/cm³", "Neighbours: W has 6 C at 2.20 Å and 8 W (2 at 2.84 and 6 at 2.91 Å) [WC₆ trigonal prism]. C has 6 W at 2.20 Å.", "Formation energy: −0.230 eV per atom, from bcc W (space group Im-3m) and graphite (space group P6_3/mmc).", "Magnetism: no moments. No lower state came from starting with parallel spins.", "Band gap (OFR2): none, so it is a metal. Its electrons could fill whole bands, but these overlap the next by at least 1.23 eV. The density of states at the Fermi level, averaged over about 0.1 eV, is 0.15 per eV per atom."]}, "run_times": {"this_calculation": ["VASP, OFR2 single point, 3 runs (2 atoms, light settings): from 19 s (13×13×13 k-mesh) to 29 s (13×13×13 k-mesh, spin-polarised) on 4 vCPUs (AMD EPYC), summing to 70 s.", "The learned potential PET-OMat, finite-difference Hessian to precondition DFT's relaxation, 2 runs (2 atoms): 8 to 9 s each on 4 vCPUs (AMD EPYC).", "VASP, OFR2 relaxation (2 atoms, 14×14×14 k-mesh, 3 steps): 57 s on 4 vCPUs (AMD EPYC).", "VASP, OFR2 relaxation (2 atoms, 6,156 k-points, 3 steps): 76 s on 16 vCPUs (AMD EPYC).", "VASP, OFR2 single point with band energies (2 atoms, 14×14×14 k-mesh, bands at 384 k-points): 49 s on 4 vCPUs (AMD EPYC).", "Together these used 33 vCPU-minutes."]}}